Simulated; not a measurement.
{"formula": "C8H12Br2N5ORe", "space_group": "P-1", "property": "effective masses", "method": {"name": "r²SCAN+rVV10 without spin–orbit coupling or phonons, as the bare bands' conductivity masses, averaged over each edge's carriers at 300 K", "program": "The DFT code and BoltzTraP2 26.3.1"}, "notes": ["A carrier's mass is the harmonic mean over directions.", "The distance to the next band is the least at one k-point, among the states within 0.1 eV of the edge.", "A density-of-states mass gives the effective density of states at 300 K, and can lie under the conductivity mass where a band isn't parabolic.", "Spin–orbit coupling on its heavy atoms can change the masses markedly.", "Values are capped at 50 mₑ. A heavier mass is only rough, and the interpolation's noise can make it far too light.", "Coordinates of k are in the reciprocal axes of the conventional cell.", "The remaining notes are on the crystal's structure and ground state.", "In a crystal of molecules, the gap in r²SCAN+rVV10 was typically 35 to 45% narrower than by G₀W₀ in our tests."], "caution": "The crystal's structure or ground state is in some doubt; see the notes after the results.", "structure": {"cell": {"a": 8.032, "b": 9.127, "c": 9.613, "alpha": 91.47, "beta": 83.94, "gamma": 88.73}, "sites": [["Re", "2i", 0.178, 0.1661, 0.3449], ["C", "2i", 0.0231, 0.6984, 0.229], ["C", "2i", 0.0739, 0.846, 0.2535], ["C", "2i", 0.2042, 0.7769, 0.5387], ["C", "2i", 0.312, 0.9524, 0.906], ["C", "2i", 0.3485, 0.5148, 0.8217], ["C", "2i", 0.3775, 0.7714, 0.484], ["C", "2i", 0.4527, 0.3934, 0.8577], ["C", "2i", 0.4654, 0.9105, 0.8225], ["O", "2i", 0.2751, 0.0934, 0.6205], ["N", "2i", 0.0648, 0.7914, 0.5806], ["N", "2i", 0.1112, 0.964, 0.2801], ["N", "2i", 0.2341, 0.114, 0.5074], ["N", "2i", 0.4096, 0.1226, 0.2422], ["N", "2i", 0.4639, 0.7041, 0.115], ["H", "2i", 0.0188, 0.3502, 0.6707], ["H", "2i", 0.0795, 0.2996, 0.8369], ["H", "2i", 0.1274, 0.6316, 0.1776], ["H", "2i", 0.2039, 0.9157, 0.8555], ["H", "2i", 0.3068, 0.4935, 0.7184], ["H", "2i", 0.3038, 0.0714, 0.9223], ["H", "2i", 0.3113, 0.9, 1.0069], ["H", "2i", 0.2397, 0.5296, 0.8994], ["H", "2i", 0.388, 0.7556, 0.3703], ["H", "2i", 0.4219, 0.614, 0.8186], ["H", "2i", 0.4344, 0.8745, 0.5099], ["H", "2i", 0.4457, 0.6814, 0.5275], ["Br", "2i", 0.0928, 0.2668, 0.1131], ["Br", "2i", 0.2562, 0.4295, 0.4108]], "relaxed_in": "r²SCAN+rVV10", "starting_structure": "a measured one from the Crystallography Open Database"}, "values": {"electron_mass_mₑ": 15, "electron_masses_by_direction_mₑ": {"along a": 6.4, "at 6° from the normal to the ab plane": 28, "at 4° from the normal to the ac plane": "over 50"}, "electron_density_of_states_mass_mₑ": 8.7, "effective_density_of_conduction_states_at_300_K_per_cm3": 6.4e+20, "conduction_bottom_at": "zone-boundary point k = (0, 0, 0.5)", "distance_to_the_next_conduction_band_eV": 0.02, "hole_mass_mₑ": 17, "hole_masses_by_direction_mₑ": {"at 15° from the normal to the bc plane": 8.0, "at 18° from [011]": 21, "at 9° from [01−1]": "over 50"}, "hole_density_of_states_mass_mₑ": 9.2, "effective_density_of_valence_states_at_300_K_per_cm3": 7e+20, "valence_top_at": "zone-boundary point k = (0.5, 0, 0.5)", "distance_to_the_next_valence_band_eV": 0.14}, "ground_state": {"method": "r²SCAN+rVV10", "program": "dft", "energy_above_hull_meV_per_atom": 292, "magnetic_order": "none"}, "notes_on_the_results": {"notes": ["Electrons, whose edge lies at the zone-boundary point k = (0, 0, 0.5): 6.38 mₑ along a, 28.2 at 6° from the normal to the ab plane and 200 at 4° from the normal to the ac plane, with a harmonic mean of 15.2. Their density-of-states mass, with all bands and valleys, is 8.70 mₑ. At the edge's own wavevector, the next band lies 0.23 eV higher. Among the states within 0.1 eV of the edge, that vertical distance falls to about 0.02 eV.", "Holes, whose edge lies at the zone-boundary point k = (0.5, 0, 0.5): 8.04 mₑ at 15° from the normal to the bc plane, 21.4 at 18° from [011] and 97 at 9° from [01−1], with a harmonic mean of 16.5. Their density-of-states mass, with all bands and valleys, is 9.17 mₑ. At the edge's own wavevector, the next band lies 0.25 eV lower. Among the states within 0.1 eV of the edge, that vertical distance falls to about 0.14 eV.", "The remaining notes are on the crystal's structure and ground state.", "The crystal's relaxation moved far from the starting structure.", "Its volume ends 8% smaller than in the measured structure from which it began. The calculation leaves out thermal and zero-point expansion."], "on_the_method": {"known_error": "We have no test on crystals of molecules or on bands as narrow as its electrons' and holes', whose masses depend strongly on the functional, and whose real carriers often hop as small polarons."}}, "run_times": {"this_property": ["r²SCAN+rVV10 single point with band energies, 4 runs (58 atoms, 16 k-points): from 32 s (bands at 42 k-points) to 96 s (bands at 320 k-points) on 16 vCPUs (Intel Xeon), summing to 5.0 min.", "BoltzTraP2, band interpolation and Boltzmann transport (58 atoms, 6 bands, 228 irreducible k-points): 4 s on 4 vCPUs (AMD EPYC).", "Together these used 79 vCPU-minutes."]}}